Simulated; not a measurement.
{"formula": "LaMg2ZnP3", "space_group": "P6_3/mmc", "property": "relaxed structure and formation energy", "method": {"name": "r²SCAN", "program": "dft", "known_error": "On compounds other than oxides and halides in our tests, it missed measured formation enthalpies by 0.06 eV per atom and volumes by 1.6% on average. Its competing phases and elements may have used any of our builds. Put on one zero, their energies agreed within 0.13 meV per atom in nine of ten, but about one magnetic run in fifty ended in another state."}, "notes": ["A learned potential took the relaxation's first steps, and DFT finished it. No distortion of lower symmetry was looked for, except any that an order of spins or orbitals brings, so the crystal may be unstable against one.", "The hull is built from a list of measured and predicted phases of these elements, in the same method. Most of those were relaxed by a learned potential and then loosely by DFT, which in a few left the potential's cell as it was.", "A label such as P1 counts that element's sites, in the structure's order.", "Our list of phases has no other structure of this formula, so none was compared."], "structure": {"cell": {"a": 4.13, "c": 21.55}, "sites": [["La", "2a", 0, 0, 0], ["Mg", "4f", "1/3", "2/3", 0.6328], ["Zn", "2c", "1/3", "2/3", 0.25], ["P", "2d", "1/3", "2/3", 0.75], ["P", "4f", "1/3", "2/3", 0.0834]], "relaxed_in": "r²SCAN", "before_relaxation": {"source": "a calculated one, made by putting other elements into a structure from the Materials Project or the Crystallography Open Database and relaxing it with the learned potential PET-OMat", "space_group": "P6_3/mmc", "cell": {"a": 4.152, "c": 21.562}, "sites": [["La", "2a", 0, 0, 0], ["Mg", "4f", "1/3", "2/3", 0.6321], ["Zn", "2c", "1/3", "2/3", 0.25], ["P", "2d", "1/3", "2/3", 0.75], ["P", "4f", "1/3", "2/3", 0.0826]]}}, "values": {"formation_energy_eV_per_atom": -0.997, "energy_above_hull_meV_per_atom": 0, "cohesive_energy_eV_per_atom": 3.71, "band_gap_eV": 0.8, "gap_is_direct": false, "least_direct_gap_eV": 1.71, "density_g_per_cm3": 3.61, "volume_Å3_per_atom": 22.74, "magnetic_order": "none", "dimensions_of_bonding": 3, "is_polar": false, "nearest_neighbours_Å": {"Zn–P": 2.38, "Mg–P": 2.53, "La–P": 2.99}, "neighbours": {"La": "6 P at 2.99 Å [LaP₆ octahedron]", "Mg": "4 P (1 at 2.53 and 3 at 2.61 Å) [MgP₄ tetrahedron, angles 105 to 114°]", "Zn": "3 P at 2.38 Å [ZnP₃ trigonal plane]", "P1": "3 Zn at 2.38 Å and 2 Mg at 2.53 Å", "P2": "3 Mg at 2.61 Å and 3 La at 2.99 Å"}, "shortest_distances_of_other_pairs_Å": {"Mg–Zn": 3.47, "La–Mg": 3.72}, "lowest_mixture_of_other_formulas": [{"formula": "Mg3P2", "space_group": "Ia-3", "share_of_atoms": 0.476, "formation_energy_eV_per_atom": -0.824, "structure_is_from": "the Materials Project"}, {"formula": "LaZn3P3", "space_group": "Pnma", "share_of_atoms": 0.333, "formation_energy_eV_per_atom": -0.76, "structure_is_by_analogy": true}, {"formula": "LaP", "space_group": "Fm-3m", "share_of_atoms": 0.191, "formation_energy_eV_per_atom": -1.823, "structure_is_from": "the Materials Project"}], "energy_above_that_mixture_meV_per_atom": -4}, "notes_on_the_results": {"notes": ["Through its 6 P, La shares edges with 6 La and 6 Mg, and corners with 6 Mg. Through its 4 P, Mg shares edges with 3 La, and corners with 3 La, 7 Mg (Mg–P–Mg 105 to 180°) and 3 Zn. Through its 3 P, Zn shares corners with 6 Mg and 6 Zn (Zn–P–Zn 120°).", "The formation energy is relative to double hcp La, hcp Mg, hcp Zn and black P (measured enthalpies usually start from red P or else from white P, which lies higher).", "No moments survive from a start with parallel spins.", "The band gap is indirect, from Γ to M. The least direct gap lies at Γ.", "At its size, the gap in r²SCAN is typically 20 to 40% too narrow, by our tests, and can be under half the real one."]}, "run_times": {"relaxation_and_ground_state": ["The learned potential PET-MAD, first guess at the structure, which DFT may not use (14 atoms): 13 s on 4 vCPUs (Intel Xeon).", "r²SCAN single point, 3 runs (14 atoms): from 15 s (162 k-points) to 27 s (72 k-points, spin-polarised) on 4 vCPUs (AMD EPYC), summing to 64 s.", "r²SCAN relaxation (14 atoms, 98 k-points, 5 steps): 9 s on 16 vCPUs (AMD EPYC).", "r²SCAN single point with band energies (14 atoms, 128 k-points, bands at 67 k-points): 8 s on 16 vCPUs (AMD EPYC).", "r²SCAN single point with band energies, 2 runs (14 atoms, 128 k-points): 16 s (bands at 19 k-points) and 17 s (bands at 10 k-points) on 4 vCPUs (AMD EPYC).", "Together these used 12 vCPU-minutes."]}}